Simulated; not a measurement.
{"material": "amorphous B₅₁N₃₂H₁₇ at 2.584 g/cm³", "family": "covalent amorphous films", "design": {"base": "B", "second": "N", "second_percent": 32, "third": "H", "third_percent": 17, "fourth": null, "fourth_percent": 0, "packing": 87}, "nominal_atomic_percent": {"B": 51.0, "H": 17.0, "N": 32.0}, "method": "One cell of this glass, which learned potentials quenched from the melt and DFT then relaxed. One cell's values scatter about the glass's. Springs hindered gas molecules from forming while it was hot, and where there is Si they also hinder any O from bonding to C or H. The density is an input. So fast a quench leaves far more dangling bonds than a real film has, and the composition may really crystallise or unmix. VASP then calculated the cells in r²SCAN+rVV10 at one k-point, without spin. A cell counts as relaxed if no force is over 0.15 eV/Å. A learned potential proposes how the ions follow a strain or a field, and directions in which it slides are pinned. That can leave one cell's modulus a fifth too high. The moduli are Voigt's averages, an upper bound. Neighbours are counted within 0.4 Å of the sum of their covalent radii but not across four-membered rings, and their means are over the atoms other than hydrogen. The mean bond length averages each kind of bond's median, and leaves out bonds to hydrogen. The formation energy is from the elements' crystals and molecules, whose runs had their own cutoff and k-meshes, with no correction. The electrons' responses are plain r²SCAN's. The spectrum is of independent electrons on a finer mesh, with the empty bands raised by HSE06's shift. The index is at 633 nm, from ε∞ in a finite field, with that spectrum's dispersion. A defect's absorption can pull a cell's index below √ε∞.", "check_against_measurements": {"summary": "Against measurements on deposited films, at their measured densities, this method's mean error, and its root-mean-square error in a change, were: Young's modulus 15% high and 31% (9 cases, and 4 with no value); index 31% high and 76% (10 cases, and 7 with no value); dielectric constant κ 4% low and 23% (13 cases, and 1 with no value). Over amorphous materials of all sorts, they were 1% high and 2% for 50 bond lengths, and 1% high and 13% for 53 coordination numbers. The index did no better than predicting no change. No formation energy or thermal conductivity was compared.", "properties": {"Young's modulus": {"bar": "missed, with an error in a change of 31%, against a bar of 22% and 143% for predicting no change", "least_change_taken_as_resolved": "37%"}, "dielectric constant κ": {"bar": "missed, with an error in a change of 23%, against a bar of 15% and 40% for predicting no change", "least_change_taken_as_resolved": "27%"}, "mean bond length": {"bar": "missed, with an error in a change of 2.7% among films, against a bar of 2% and 22% for predicting no change", "least_change_taken_as_resolved": "4%"}, "mean coordination number": {"bar": "missed, with an error in a change of 13% (15% among films), against a bar of 10% and 69% for predicting no change", "least_change_taken_as_resolved": "17%"}}, "failed": {"refractive index": "an error in a change of 76%, against a bar of 3.5% and 18% for predicting no change"}}, "atoms_in_the_cell": {"B": 59, "H": 20, "N": 37}, "density_g_per_cm3": 2.584, "youngs_modulus_gpa": 352.009, "mean_coordination": 4.094, "mean_bond_length_angstrom": 1.594, "formation_energy_ev_per_atom": -0.513, "pressure_gpa": 8.343, "refractive_index": 2.597, "bulk_modulus_gpa": 210.87, "shear_modulus_gpa": 144.056, "electronic_dielectric_constant": 5.647, "hse06_gap_between_levels_at_gamma_ev": 1.957, "failures": ["It gave no ions' response. The learned potential, which proposes the ions' moves, kept sliding into other minima."], "structure_from_the_learned_potential": {"cubic_cell_side_angstrom": 9.109, "positions_angstrom": {"B": [[4.638, 2.434, 8.003], [2.033, 3.499, 2.972], [1.649, 1.143, 2.509], [5.538, 5.569, 2.126], [4.902, 8.794, 3.214], [1.175, 4.079, 8.098], [1.738, 7.812, 5.323], [6.994, 3.851, 3.209], [5.245, 2.13, 6.385], [2.487, 6.382, 7.208], [6.047, 0.629, 6.207], [4.376, 0.72, 5.669], [7.697, 0.149, 2.159], [0.26, 2.678, 6.379], [2.635, 3.054, 4.931], [1.238, 0.945, 4.888], [8.299, 1.855, 2.068], [0.441, 8.209, 8.778], [6.891, 2.077, 4.06], [2.419, 2.973, 0.827], [0.334, 0.442, 1.833], [4.101, 2.138, 4.822], [5.931, 7.669, 3.909], [7.726, 4.023, 7.626], [5.109, 3.317, 1.407], [7.343, 0.72, 5.045], [0.297, 0.249, 6.563], [3.439, 5.097, 9.034], [1.533, 5.221, 5.328], [1.91, 8.068, 3.7], [8.76, 5.81, 0.086], [7.089, 9.047, 0.59], [7.733, 5.979, 3.125], [5.482, 3.117, 4.997], [0.058, 6.831, 6.566], [6.015, 5.541, 4.866], [0.593, 7.069, 1.939], [5.128, 1.481, 3.326], [6.557, 0.414, 3.465], [2.095, 6.659, 8.79], [6.974, 2.421, 9.06], [3.29, 6.927, 1.985], [5.649, 4.801, 8.786], [8.247, 4.79, 5.354], [3.926, 5.023, 5.793], [3.121, 4.6, 2.334], [3.876, 0.728, 8.281], [4.782, 7.092, 0.487], [3.792, 0.621, 4.089], [0.427, 1.647, 8.708], [5.585, 0.904, 7.847], [6.986, 6.138, 7.159], [4.668, 8.814, 6.951], [4.763, 7.285, 6.247], [0.69, 3.404, 4.012], [3.029, 0.616, 6.795], [0.043, 8.171, 4.128], [2.972, 2.167, 7.828], [6.88, 2.396, 5.73]], "H": [[3.465, 0.322, 0.194], [0.385, 5.081, 2.613], [5.062, 7.797, 8.707], [7.031, 7.955, 0.139], [4.401, 4.941, 8.237], [8.587, 3.466, 0.782], [3.98, 5.886, 3.725], [7.385, 2.828, 7.966], [6.537, 7.185, 7.473], [3.879, 8.786, 1.361], [2.819, 7.678, 4.642], [5.4, 1.296, 1.294], [8.516, 7.19, 4.393], [6.707, 7.365, 1.979], [3.047, 3.243, 3.681], [2.687, 2.099, 6.632], [7.693, 6.275, 0.13], [3.88, 1.712, 1.758], [7.952, 8.213, 7.494], [1.01, 3.642, 6.882]], "N": [[5.586, 3.256, 0.004], [1.963, 7.2, 2.551], [8.009, 3.437, 6.192], [3.46, 4.036, 1.015], [1.714, 2.682, 8.706], [8.865, 5.806, 2.286], [1.785, 0.036, 6.094], [8.95, 8.33, 2.545], [6.54, 6.778, 2.794], [0.526, 0.334, 0.309], [0.433, 4.678, 4.702], [2.7, 4.427, 5.449], [1.424, 6.532, 6.077], [8.969, 8.105, 7.362], [8.014, 2.774, 3.23], [8.125, 6.005, 6.275], [7.25, 5.028, 4.179], [5.616, 5.877, 0.723], [5.931, 4.141, 2.331], [1.138, 2.414, 5.109], [3.334, 6.531, 0.5], [2.244, 2.292, 2.017], [6.555, 4.922, 7.66], [4.013, 5.719, 2.726], [2.224, 5.132, 8.141], [8.322, 2.485, 0.727], [0.097, 1.523, 7.276], [3.831, 6.266, 6.517], [8.932, 4.581, 8.448], [5.706, 6.932, 5.116], [4.872, 1.923, 1.918], [8.853, 0.285, 5.05], [5.153, 4.531, 5.216], [6.611, 0.994, 8.903], [4.378, 8.081, 1.897], [2.226, 0.498, 3.705], [0.713, 6.921, 0.348]]}}, "structure_relaxed_by_dft": {"cubic_cell_side_angstrom": 9.109, "positions_angstrom": {"B": [[4.614, 2.461, 8.019], [2.35, 3.467, 3.145], [1.578, 1.174, 2.534], [5.515, 5.614, 2.096], [4.846, 8.814, 3.237], [1.155, 4.083, 8.138], [1.743, 7.811, 5.347], [6.955, 3.866, 3.117], [5.249, 2.162, 6.388], [2.515, 6.396, 7.223], [6.001, 0.615, 6.189], [4.381, 0.702, 5.668], [7.669, 0.08, 2.169], [0.207, 2.649, 6.407], [2.666, 3.077, 4.909], [1.227, 0.92, 4.898], [8.241, 1.833, 2.035], [0.431, 8.201, 8.786], [6.841, 2.032, 4.079], [2.378, 2.978, 0.875], [0.304, 0.428, 1.822], [4.064, 2.128, 4.858], [6.103, 7.689, 3.922], [7.718, 4.045, 7.639], [5.05, 3.351, 1.377], [7.341, 0.683, 5.038], [0.282, 0.221, 6.589], [3.394, 5.09, 9.084], [1.578, 5.257, 5.367], [1.879, 8.074, 3.695], [8.739, 5.791, 0.233], [7.092, 9.021, 0.573], [7.75, 5.947, 3.052], [5.505, 3.094, 4.971], [0.054, 6.817, 6.589], [6.034, 5.526, 4.805], [0.633, 7.07, 1.908], [5.086, 1.529, 3.371], [6.518, 0.322, 3.495], [2.092, 6.68, 8.783], [6.951, 2.416, 9.058], [3.287, 6.945, 1.995], [5.619, 4.822, 8.769], [8.273, 4.774, 5.321], [3.966, 5.008, 5.807], [3.199, 4.617, 2.413], [3.857, 0.725, 8.288], [4.759, 7.099, 0.455], [3.748, 0.633, 4.058], [0.39, 1.648, 8.736], [5.559, 0.891, 7.875], [6.967, 6.126, 7.115], [4.689, 8.785, 6.94], [4.813, 7.256, 6.256], [1.042, 3.468, 4.231], [3.02, 0.586, 6.797], [0.03, 8.134, 4.121], [2.941, 2.161, 7.861], [6.895, 2.371, 5.743]], "H": [[3.433, 0.356, 0.223], [0.396, 5.023, 2.494], [5.028, 7.865, 8.73], [6.971, 7.941, 0.092], [4.357, 4.917, 8.247], [8.602, 3.44, 0.722], [4.033, 5.988, 3.729], [7.359, 2.81, 7.948], [6.501, 7.179, 7.418], [3.885, 8.829, 1.405], [2.805, 7.657, 4.645], [5.421, 1.346, 1.323], [8.549, 7.109, 4.363], [6.734, 7.347, 1.916], [3.592, 3.625, 3.356], [2.677, 2.103, 6.657], [7.685, 6.297, 0.145], [3.879, 1.694, 1.734], [7.931, 8.186, 7.524], [0.993, 3.611, 6.901]], "N": [[5.568, 3.262, 9.106], [1.959, 7.214, 2.56], [8.004, 3.438, 6.189], [3.432, 4.03, 1.046], [1.706, 2.661, 8.739], [8.858, 5.731, 2.138], [1.772, 0.019, 6.103], [8.942, 8.299, 2.538], [6.577, 6.784, 2.751], [0.532, 0.324, 0.318], [0.497, 4.697, 4.69], [2.722, 4.42, 5.498], [1.441, 6.547, 6.104], [8.949, 8.08, 7.385], [7.768, 2.673, 3.101], [8.127, 6.002, 6.242], [7.282, 5.013, 4.122], [5.602, 5.907, 0.692], [5.874, 4.186, 2.304], [1.064, 2.37, 5.153], [3.321, 6.539, 0.52], [2.124, 2.397, 2.119], [6.538, 4.926, 7.651], [4.031, 5.799, 2.731], [2.2, 5.138, 8.168], [8.335, 2.451, 0.69], [0.055, 1.499, 7.293], [3.87, 6.247, 6.529], [8.908, 4.572, 8.493], [5.73, 6.921, 5.062], [4.847, 1.954, 1.933], [8.846, 0.227, 5.051], [5.164, 4.523, 5.164], [6.589, 0.99, 8.915], [4.368, 8.107, 1.946], [2.194, 0.505, 3.702], [0.723, 6.935, 0.35]]}}, "run_times": ["melt and quenches on learned NEPs in LAMMPS, and an anneal on PET-MAD-S 1.6, 6 runs (112 to 116 atoms): 7,068 to 8,630 s each on 4 vCPUs (AMD EPYC).", "r²SCAN+rVV10 relaxation in VASP, 4 runs (112 to 116 atoms): 398 to 793 s each on 16 vCPUs (AMD EPYC, Intel Xeon).", "r²SCAN response to a field in VASP, 3 runs (112 to 116 atoms): 389 to 499 s each on 16 vCPUs (AMD EPYC, Intel Xeon).", "r²SCAN+rVV10 force constants in VASP, 2 runs (112 atoms): 383 to 508 s each on 16 vCPUs (Intel Xeon).", "r²SCAN+rVV10 elastic constants in VASP, 4 runs (112 to 116 atoms): 522 to 893 s each on 16 vCPUs (AMD EPYC, Intel Xeon).", "HSE06 levels in VASP, 3 runs (112 to 116 atoms): 50 to 66 s each on 16 vCPUs (AMD EPYC, Intel Xeon).", "r²SCAN optical spectrum in VASP, 3 runs (112 to 116 atoms): 236 to 352 s each on 16 vCPUs (AMD EPYC, Intel Xeon).", "r²SCAN+rVV10 force constants in VASP, with no result: 365 s on 16 vCPUs (AMD EPYC)."]}